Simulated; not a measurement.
{"formula": "Li2CuScO4", "space_group": "I-4m2", "property": "band gap", "method": {"name": "HSE06, without phonons or spin–orbit coupling", "program": "dft", "known_error": "In our tests on nine magnetic oxides of copper, HSE06's gap was always wider than the measured one, by 1.4 eV on average."}, "notes": ["Whether the gap is direct is judged in the zone of the magnetic cell, which is twice as large as the crystal's primitive cell and folds its bands.", "HSE06 can hold up moments and open a false gap in a compound of more than divalent copper that is really a metal.", "The remaining notes are on the crystal's structure and ground state.", "r²SCAN can choose the wrong magnetic order, or give one to a crystal that really has none."], "values": {"band_gap_eV": 1.85, "gap_type": "direct", "least_direct_gap_eV": 1.85, "sizes_of_the_largest_moments_within_atomic_spheres_μB": {"Cu": 0.96, "O": 0.1}}, "structure": {"cell": {"a": 4.133, "c": 8.578}, "sites": [["Li", "2a", 0, 0, 0], ["Li", "2c", 0, 0.5, 0.25], ["Cu", "2b", 0, 0, 0.5], ["Sc", "2d", 0, 0.5, 0.75], ["O", "4e", 0, 0, 0.2742], ["O", "4f", 0, 0.5, 0.5054]], "relaxed_in": "r²SCAN", "starting_structure": "a calculated one, made by putting other elements into a structure from the Materials Project or the Crystallography Open Database and relaxing it with the learned potential PET-OMat"}, "ground_state": {"method": "r²SCAN", "program": "dft", "energy_above_hull_meV_per_atom": 40, "band_gap_eV": 0.5, "magnetic_order": "antiferromagnetic"}, "run_times": {"this_property": ["HSE06 single point with band energies, 2 runs (16 atoms, 48 k-points, spin-polarised): 89 s (bands at 2 k-points) and 99 s (bands at 1 k-point) on 16 vCPUs (Intel Xeon)."]}}